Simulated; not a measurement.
{"formula": "Ca3Ga3Al2", "space_group": "Cmcm", "property": "surface energy and work function", "of": {"face": "(0 1 0)", "termination": "2 Ca, with 2 Ga at 0.29 Å beneath it as cut"}, "method": {"name": "r²SCAN on a slab", "program": "dft", "known_error": "In our r²SCAN tests, work functions were 0.2 eV too low on average and up to 0.7 (37 faces of 16 crystals), and five elements' mean surface energies within 21% of measurement; compounds' are untested."}, "notes": ["The surface stress is rough: in our test on one face of a metal, it went from 0.8 to 1.9 N/m with the mesh and the thickness.", "The cut breaks 15.1 Ca–Ca (3.79 to 3.83 Å), 15.1 Ca–Ga (3.27 to 3.28 Å), 6.1 Ca–Al (3.25 Å) and 3.0 Ga–Ga (2.64 Å) bonds per nm², for the two new faces together.", "The slab is bare and stoichiometric. A learned potential (PET-OMat) chose its cut and starting positions, from which r²SCAN relaxed it. A reconstruction may have been missed, and no other thickness was tried."], "values": {"surface_energy_J_per_m2": 0.71, "work_function_eV": 2.93, "tensile_surface_stress_averaged_over_directions_N_per_m": 0.7, "outer_atoms_move_out_from_slab_middle_A": {"Ca": 0.03}}, "structure": {"cell": {"a": 4.449, "b": 10.969, "c": 14.854}, "sites": [["Ca", "4c", 0, 0.1295, 0.25], ["Ca", "8f", 0, 0.4159, 0.1115], ["Ga", "4c", 0, 0.8313, 0.25], ["Ga", "8f", 0, 0.1102, 0.036], ["Al", "8f", 0, 0.2884, 0.5932]], "relaxed_in": "r²SCAN", "starting_structure": "a calculated one from the Alexandria database", "slab": {"atoms": 32, "thickness_A": 11.0, "surface_cell": {"a": 4.45, "b": 14.85, "gamma": 90.0}}}, "ground_state": {"method": "r²SCAN", "program": "dft", "energy_above_hull_meV_per_atom": 0, "magnetic_order": "none"}, "run_times": {"this_property": ["The learned potential PET-OMat, first guess at the structure, which DFT may not use (16 atoms): 8 s on 4 vCPUs (AMD EPYC).", "The learned potential PET-OMat, screening and relaxations of candidate slabs, 3 runs (at most 112 atoms): from 34 s (1 face) to 5.3 min (13 faces) on 16 vCPUs (AMD EPYC), summing to 6.5 min.", "r²SCAN relaxation in a fixed cell, 3 runs (cell with vacuum): from 18 s (16 atoms, 81 k-points, 4 steps) to 45 s (80 atoms, 12 k-points, 5 steps) on 16 vCPUs (AMD EPYC), summing to 91 s.", "r²SCAN single point, 6 runs: from 17 s (16 atoms, 169 k-points, cell with vacuum) to 67 s (80 atoms, 20 k-points, cell with vacuum) on 16 vCPUs, summing to 3.5 min.", "Together these used 3.1 vCPU-hours.", "These runs were for 3 cuts of its faces together."]}}